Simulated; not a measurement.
{"formula": "Pt3Ga2As", "space_group": "Cmcm", "property": "relaxed structure and formation energy", "method": {"name": "r²SCAN", "program": "our DFT code", "known_error": "On alloys and other crystals with few anions or none in our tests, it missed measured formation enthalpies by 0.05 eV per atom and volumes by 1.5% on average. Its competing phases and elements may have used any of our builds. Put on one zero, their energies agreed within 0.13 meV per atom in nine of ten, but about one magnetic run in fifty ended in another state."}, "notes": ["The values with spin–orbit coupling rest on a further run, with no atom moved. All the others leave it out. In our tests on six compounds, our DFT code and VASP differed by 0.01 eV per atom on average in the coupling's effect on the formation energy.", "The hull is built from a list of measured and predicted phases of these elements, in the same method. Most of those were relaxed by a learned potential and then loosely by DFT, which in a few left the potential's cell as it was.", "In our tests the cohesive energies of 22 transition metals missed by 0.4 eV per atom on average, and a compound carries its elements' errors in proportion.", "The states at the Fermi level are averaged over about 0.1 eV.", "A label such as Pt1 counts that element's sites, in the structure's order.", "The formation energy is relative to fcc Pt, α-Ga and black As (not its usual form).", "Our list of phases has no other structure of this formula, so none was compared."], "values": {"formation_energy_eV_per_atom": -0.576, "energy_above_hull_meV_per_atom": 71, "cohesive_energy_eV_per_atom": 4.84, "band_gap_eV": 0.0, "states_at_fermi_level_per_eV_per_atom": 0.39, "unenhanced_sommerfeld_coefficient_mJ_per_K2_per_mol_of_atoms": 0.92, "density_g_per_cm3": 12.92, "volume_Å3_per_atom": 17.13, "magnetic_order": "none", "formation_energy_with_spin_orbit_eV_per_atom": -0.544, "band_gap_with_spin_orbit_eV": 0.0, "states_at_fermi_level_with_spin_orbit_per_eV_per_atom": 0.4, "dimensions_of_bonding": 3, "is_polar": false, "nearest_neighbours_Å": {"Pt–As": 2.52, "Pt–Ga": 2.56}, "neighbours": {"Pt1": "2 As at 2.52 Å, 4 Ga at 2.63 Å and 2 Pt at 2.71 Å", "Pt2": "4 Ga (2 at 2.56 and 2 at 2.61 Å), 2 As at 2.60 Å and 2 Pt at 2.71 Å", "Ga": "6 Pt (2 at 2.56, 2 at 2.61 and 2 at 2.63 Å) [distorted trigonal prism]", "As": "6 Pt (2 at 2.52 and 4 at 2.60 Å) [distorted AsPt₆ trigonal prism]"}, "shortest_distances_of_other_pairs_Å": {"Ga–Ga": 3.43}, "lowest_mixture_of_other_formulas": [{"formula": "Pt3Ga2", "space_group": "P6_3/mmc", "share_of_atoms": 0.417, "formation_energy_eV_per_atom": -0.632, "structure_is_by_analogy": true}, {"formula": "PtGa", "space_group": "P6_3/mmc", "share_of_atoms": 0.333, "formation_energy_eV_per_atom": -0.708, "structure_is_from": "Alexandria"}, {"formula": "PtAs2", "space_group": "Pa-3", "share_of_atoms": 0.25, "formation_energy_eV_per_atom": -0.592, "structure_is_from": "the Materials Project"}], "energy_above_that_mixture_meV_per_atom": 71}, "structure": {"cell": {"a": 11.564, "b": 6.559, "c": 5.419}, "sites": [["Pt", "4a", 0, 0, 0], ["Pt", "8e", 0.3357, 0, 0], ["Ga", "8g", 0.1719, 0.1608, 0.25], ["As", "4c", 0, 0.6755, 0.25]], "relaxed_in": "r²SCAN", "before_relaxation": {"source": "a guess, made by putting other elements into a known structure and scaling its cell", "space_group": "Cmcm", "cell": {"a": 11.348, "b": 6.863, "c": 5.4}, "sites": [["Pt", "4a", 0, 0, 0], ["Pt", "8e", 0.3206, 0, 0], ["Ga", "8g", 0.164, 0.1776, 0.25], ["As", "4c", 0, 0.6698, 0.25]]}}, "notes_on_the_results": {"notes": ["DFT reaches this structure both by itself and after a learned potential has taken the relaxation's first steps. No distortion of lower symmetry was looked for, except any that an order of spins or orbitals brings, so the crystal may be unstable against one.", "No lower state came from starting with parallel spins."]}, "run_times": {"relaxation_and_ground_state": ["The learned potential PET-MAD, first guess at the structure, which DFT may not use (12 atoms): 15 s on 4 vCPUs (Intel Xeon).", "Our DFT code, r²SCAN single point, 5 runs (12 atoms): from 19 s (160 k-points, light settings) to 33 s (160 k-points, spin-polarised, light settings) on 4 vCPUs, summing to 2.0 min.", "Our DFT code, r²SCAN single point (12 atoms, 504 k-points): 11 s on 16 vCPUs (Intel Xeon).", "Our DFT code, r²SCAN relaxation, 3 runs (12 atoms): from 8 s (96 k-points, 4 steps) to 21 s (192 k-points, 6 steps) on 16 vCPUs (AMD EPYC), summing to 44 s.", "Our DFT code, r²SCAN relaxation (12 atoms, 72 k-points, 7 steps): 26 s on 4 vCPUs (Intel Xeon).", "Our DFT code, r²SCAN single point with band energies (12 atoms, 216 k-points, bands at 187 k-points): 17 s on 16 vCPUs (AMD EPYC).", "Our DFT code, r²SCAN single point with density of states (12 atoms, 90 k-points, 720-point k-mesh for the density of states): 12 s on 16 vCPUs (AMD EPYC).", "Our DFT code, r²SCAN+SOC single point with density of states (12 atoms, 90 k-points, 720-point k-mesh for the density of states): 30 s on 16 vCPUs (AMD EPYC).", "Together these used 41 vCPU-minutes."]}}